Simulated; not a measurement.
{"material": "amorphous Be₂La₂O₅ on Si₃Ge", "family": "amorphous insulators on silicon, germanium and other cubic channels", "design": {"channel": "Si3Ge", "host": "La", "guest": "Be", "share": 0.5, "nitrogen": 0}, "what": "one periodic stack of amorphous Be₂La₂O₅ and Si₃Ge(001), with two interfaces", "formula": "Be28La28Ge24O86Si64", "method": "A stack is periodic, with two abrupt interfaces on Si₃Ge(001), and has no native oxide, interlayer, hydrogen or fixed charge. The insulator has just enough extra anions to take the electrons of the faces' cut bonds. The channel is an unstrained, ordered cell of eight atoms, and not a random alloy. The insulator was melted and quenched between the faces by the learned potential PET-MAD, with every mass set to 25 u, under restraints that keep the channel whole, its back bonds free of anions, the anions apart and the film unpolarised. Then r²SCAN relaxed it for up to about eight steps at one k-point, with the channel's inner planes held, and lined up the two sides by the potentials at their atoms. The insulator's edges are medians over 6 cells of the glass alone, which PET-MAD quenched and r²SCAN relaxed. They are from PBE0 with 1/ε∞ of exact exchange, in one snapshot of PET-MAD's zero-point and 300 K vibrations. The channel's edges are HSE06's at r²SCAN's lattice, with the valence edge raised as spin–orbit coupling raises r²SCAN's. The code is our DFT code, but for the channel's lattice and spin–orbit shift and the glass's ε∞, which are VASP's.", "check_against_measurements": {"summary": "This method failed its check, against internal photoemission from one group on 12 channels and photoemission from seven groups on silicon. Between channels, a change in the insulator's conduction edge over the channel's valence edge was 0.68 eV off (root mean square), where 0.5 was allowed and predicting no change gives 0.70. A change of insulator was 0.69 eV off for electrons, against 0.64, and 0.87 for holes, against 0.92. Without silica, both were about twice as far off as predicting no change. Against internal photoemission, the conduction edges of insulators other than silica lay 0.5 eV too low on silicon, on average, and 0.5 eV too high on germanium. Barriers for holes were 0.7 eV too high on average, and Al₂O₃'s and HfO₂'s on silicon 0.9 to 2.3 eV too high. Nine of the alloy channels weren't compared, SiGe among them. The channel's gap, which the barrier for electrons subtracts, is unchecked, as are the density, the permittivity and the bonds.", "properties": {}}, "caveats": ["The potential feels no long-range field, and it sets where the ions near the interface end up, and so the interface's dipole. Melting eight pairs again in r²SCAN moved their mean barriers by up to 0.7 eV, and the standard errors leave that out.", "A stack has a gap if r²SCAN gives it over 0.3 eV at its one k-point. The others are averaged in, and the mean is unsound if they are the majority.", "By our own rule, a cell is partly crystallised if its cations' strongest Bragg peak is over half a perfect crystal's. Glassy ones have 0.15 to 0.4 of it, and some lie between.", "The hybrid's gaps of these glasses can miss those of real films by about 2 eV either way. Silica's is 9.9 eV against a measured 8.9 (Afanas'ev and Stesmans, 2000)."], "against_photoemission": "This very pair wasn't compared. In the check's AlLaO₃ on Si, the insulator's conduction edge over the channel's valence edge is within 0.1 eV of one group's measured value, and the barrier for holes is 0.36 eV above what follows from that group's gap of the insulator. In the check's LaLuO₃ on Si, the insulator's conduction edge over the channel's valence edge is 0.12 eV below one group's measured value, and the barrier for holes is 0.21 eV above what follows from that group's gap of the insulator. In the check's LaScO₃ on Si, the insulator's conduction edge over the channel's valence edge is 0.18 eV below one group's measured value, and the barrier for holes is within 0.1 eV of what follows from that group's gap of the insulator. This design may miss by another amount.", "this_stack": {"electron_barrier_ev": 2.42, "hole_barrier_ev": 2.564, "r2scan_gap_at_one_k_point_ev": 1.028}, "mean_of_all_stacks": {"electron_barrier_ev": 2.441, "hole_barrier_ev": 2.543, "percent_with_a_gap": 100.0}, "partly_crystallised": false, "strongest_bragg_peak_of_the_cations": 0.171, "mean_atom_of_the_channel_faces": {"bonds_to_insulator_anions": 2.0, "bonds_to_insulator_cations": 0.062, "bonds_along_the_face": 0.0, "share_with_under_four_bonds": 0.0}, "largest_force_left_ev_angstrom": 0.158, "quench_ps": 13.8, "structure_from_learned_potential": {"lattice_angstrom": [[10.99, 0.0, 0.0], [0.0, 10.99, 0.0], [0.0, 0.0, 31.123]], "sites_fractional": [["Si", 0.9712, 0.9647, 0.4452], ["Si", 0.2703, 0.2607, 0.4379], ["Si", 0.0117, 0.5184, 0.4386], ["Si", 0.2272, 0.7133, 0.4439], ["Si", 0.5174, 0.0285, 0.4461], ["Si", 0.7361, 0.2235, 0.4483], ["Si", 0.4696, 0.4695, 0.4455], ["Si", 0.7697, 0.7584, 0.4345], ["Ge", 0.1197, 0.3681, 0.3985], ["Si", 0.3837, 0.1255, 0.3966], ["Ge", 0.1241, 0.8674, 0.401], ["Si", 0.3727, 0.6153, 0.3991], ["Ge", 0.6245, 0.3673, 0.4035], ["Si", 0.8727, 0.1175, 0.4019], ["Ge", 0.6163, 0.8762, 0.4], ["Si", 0.8814, 0.6255, 0.392], ["Si", 0.9938, 0.2431, 0.3549], ["Ge", 0.2505, 0.9977, 0.3549], ["Si", 0.0039, 0.7526, 0.3513], ["Ge", 0.2468, 0.4965, 0.3527], ["Si", 0.5036, 0.2514, 0.3532], ["Ge", 0.7485, 1.0, 0.3538], ["Si", 0.4942, 0.7463, 0.3548], ["Ge", 0.7465, 0.4952, 0.3542], ["Si", 0.1236, 0.1264, 0.309], ["Si", 0.3764, 0.3736, 0.309], ["Si", 0.1236, 0.6264, 0.309], ["Si", 0.3764, 0.8736, 0.309], ["Si", 0.6236, 0.1264, 0.309], ["Si", 0.8764, 0.3736, 0.309], ["Si", 0.6236, 0.6264, 0.309], ["Si", 0.8764, 0.8736, 0.309], ["Si", 0.9986, 0.0014, 0.2658], ["Si", 0.2514, 0.2486, 0.2658], ["Si", 0.9986, 0.5014, 0.2658], ["Si", 0.2514, 0.7486, 0.2658], ["Si", 0.4986, 0.0014, 0.2658], ["Si", 0.7514, 0.2486, 0.2658], ["Si", 0.4986, 0.5014, 0.2658], ["Si", 0.7514, 0.7486, 0.2658], ["Ge", 0.1236, 0.3736, 0.2217], ["Si", 0.3764, 0.1264, 0.2217], ["Ge", 0.1236, 0.8736, 0.2217], ["Si", 0.3764, 0.6264, 0.2217], ["Ge", 0.6236, 0.3736, 0.2217], ["Si", 0.8764, 0.1264, 0.2217], ["Ge", 0.6236, 0.8736, 0.2217], ["Si", 0.8764, 0.6264, 0.2217], ["Si", 0.9986, 0.2486, 0.1766], ["Ge", 0.2514, 0.0014, 0.1766], ["Si", 0.9986, 0.7486, 0.1766], ["Ge", 0.2514, 0.5014, 0.1766], ["Si", 0.4986, 0.2486, 0.1766], ["Ge", 0.7514, 0.0014, 0.1766], ["Si", 0.4986, 0.7486, 0.1766], ["Ge", 0.7514, 0.5014, 0.1766], ["Si", 0.1236, 0.1264, 0.1324], ["Si", 0.3764, 0.3736, 0.1324], ["Si", 0.1236, 0.6264, 0.1324], ["Si", 0.3764, 0.8736, 0.1324], ["Si", 0.6236, 0.1264, 0.1324], ["Si", 0.8764, 0.3736, 0.1324], ["Si", 0.6236, 0.6264, 0.1324], ["Si", 0.8764, 0.8736, 0.1324], ["Si", 0.0003, 0.9987, 0.0902], ["Si", 0.2546, 0.2503, 0.0886], ["Si", 0.0006, 0.5003, 0.0884], ["Si", 0.2526, 0.749, 0.0895], ["Si", 0.5042, 0.0012, 0.0899], ["Si", 0.7498, 0.2539, 0.0896], ["Si", 0.5009, 0.5027, 0.0883], ["Si", 0.7549, 0.7478, 0.0862], ["Ge", 0.1307, 0.3762, 0.0438], ["Si", 0.397, 0.1404, 0.0467], ["Ge", 0.1195, 0.8693, 0.0455], ["Si", 0.3911, 0.6405, 0.0453], ["Ge", 0.6268, 0.3806, 0.0429], ["Si", 0.8874, 0.1359, 0.0497], ["Ge", 0.6318, 0.8825, 0.0434], ["Si", 0.886, 0.6255, 0.0411], ["Si", 0.9861, 0.2669, 0.0017], ["Ge", 0.2675, 0.0015, 0.0122], ["Si", 0.0332, 0.7215, 0.9968], ["Ge", 0.2564, 0.5215, 0.0029], ["Si", 0.5363, 0.2375, 0.9963], ["Ge", 0.7558, 0.0316, 0.0025], ["Si", 0.4891, 0.7839, 0.9983], ["Ge", 0.7715, 0.4854, 0.9937], ["O", 0.8754, 0.8656, 0.8718], ["O", 0.3223, 0.4182, 0.7649], ["La", 0.1127, 0.7015, 0.611], ["O", 0.8566, 0.3842, 0.6209], ["O", 0.2891, 0.5662, 0.6376], ["O", 0.68, 0.7739, 0.621], ["Be", 0.7955, 0.5151, 0.6135], ["Be", 0.3714, 0.7989, 0.7018], ["Be", 0.9165, 0.6105, 0.691], ["O", 0.6901, 0.6627, 0.883], ["O", 0.8411, 0.1439, 0.6793], ["O", 0.4787, 0.7777, 0.7914], ["O", 0.4678, 0.7126, 0.6761], ["Be", 0.9652, 0.3307, 0.5975], ["La", 0.8423, 0.2572, 0.9013], ["O", 0.4775, 0.7752, 0.8793], ["La", 0.5192, 0.7318, 0.502], ["Be", 0.158, 0.0329, 0.7892], ["O", 0.9971, 0.1121, 0.8727], ["Be", 0.11, 0.7684, 0.8132], ["O", 0.7147, 0.1132, 0.8731], ["O", 0.0378, 0.1106, 0.7905], ["Be", 0.183, 0.284, 0.6518], ["O", 0.6177, 0.5159, 0.7715], ["O", 0.6858, 0.4001, 0.8616], ["Be", 0.5067, 0.8427, 0.8352], ["O", 0.7631, 0.4933, 0.9366], ["O", 0.3748, 0.8804, 0.9881], ["La", 0.095, 0.8383, 0.7223], ["O", 0.2423, 0.1354, 0.5605], ["La", 0.6162, 0.9284, 0.6722], ["O", 0.9576, 0.3205, 0.8412], ["O", 0.3122, 0.4728, 0.9519], ["O", 0.8271, 0.9971, 0.9537], ["La", 0.0526, 0.9406, 0.9077], ["O", 0.0813, 0.6662, 0.7769], ["Be", 0.4386, 0.422, 0.9262], ["O", 0.4565, 0.9788, 0.4907], ["Be", 0.9001, 0.3579, 0.5077], ["O", 0.9771, 0.7699, 0.9526], ["La", 0.192, 0.3092, 0.9123], ["O", 0.1887, 0.3176, 0.6976], ["Be", 0.9349, 0.6592, 0.7719], ["O", 0.8672, 0.8559, 0.6761], ["Be", 0.0467, 0.1981, 0.8343], ["O", 0.4845, 0.9296, 0.6023], ["La", 0.945, 0.0174, 0.6286], ["O", 0.0693, 0.5713, 0.5573], ["O", 0.8894, 0.808, 0.7656], ["La", 0.3991, 0.2673, 0.7191], ["Be", 0.5637, 0.8107, 0.5883], ["O", 0.3033, 0.255, 0.6295], ["O", 0.2177, 0.3585, 0.5531], ["O", 0.8407, 0.6168, 0.6492], ["O", 0.0259, 0.9958, 0.4915], ["O", 0.2643, 0.7948, 0.6592], ["La", 0.4337, 0.4264, 0.6037], ["O", 0.422, 0.9692, 0.8397], ["La", 0.4823, 0.0026, 0.7712], ["Be", 0.8261, 0.7581, 0.6374], ["Be", 0.0947, 0.4357, 0.5489], ["O", 0.4652, 0.9971, 0.9195], ["Be", 0.3576, 0.7094, 0.7846], ["O", 0.4981, 0.3934, 0.6767], ["O", 0.5181, 0.6768, 0.5742], ["O", 0.022, 0.4011, 0.7556], ["Be", 0.8049, 0.8544, 0.7257], ["O", 0.6386, 0.5071, 0.6229], ["La", 0.2718, 0.6606, 0.895], ["La", 0.6295, 0.5874, 0.695], ["La", 0.6979, 0.7115, 0.7964], ["O", 0.8917, 0.8146, 0.5918], ["Be", 0.3545, 0.6845, 0.6499], ["Be", 0.7524, 0.8709, 0.585], ["La", 0.2195, 0.968, 0.514], ["O", 0.0518, 0.6508, 0.6842], ["O", 0.4426, 0.2244, 0.8062], ["O", 0.2395, 0.0525, 0.959], ["Be", 0.4017, 0.9054, 0.8843], ["O", 0.7996, 0.2709, 0.4918], ["O", 0.3662, 0.3647, 0.4545], ["La", 0.1206, 0.4676, 0.8147], ["O", 0.4901, 0.2991, 0.9524], ["Be", 0.2302, 0.2394, 0.5263], ["La", 0.6871, 0.2739, 0.6474], ["La", 0.4683, 0.454, 0.8214], ["La", 0.6901, 0.8985, 0.9056], ["Be", 0.2076, 0.249, 0.5898], ["O", 0.1648, 0.8977, 0.5835], ["O", 0.886, 0.5966, 0.8175], ["O", 0.6563, 0.8585, 0.5466], ["O", 0.2226, 0.1919, 0.4809], ["La", 0.0118, 0.212, 0.7243], ["O", 0.6455, 0.8986, 0.8287], ["La", 0.5097, 0.1687, 0.8785], ["O", 0.9358, 0.475, 0.4806], ["O", 0.5168, 0.5333, 0.9071], ["O", 0.0966, 0.7416, 0.862], ["O", 0.2886, 0.7665, 0.4873], ["La", 0.8942, 0.6743, 0.5249], ["O", 0.5033, 0.5267, 0.491], ["O", 0.1468, 0.6328, 0.9821], ["Be", 0.6456, 0.6242, 0.5916], ["O", 0.3838, 0.3524, 0.884], ["O", 0.7479, 0.9868, 0.74], ["La", 0.2024, 0.5288, 0.7152], ["O", 0.2732, 0.8749, 0.9067], ["O", 0.7696, 0.5875, 0.568], ["O", 0.1149, 0.4919, 0.8903], ["O", 0.741, 0.0131, 0.6034], ["O", 0.6, 0.15, 0.7069], ["O", 0.0302, 0.2199, 0.9555], ["O", 0.2994, 0.7277, 0.7393], ["O", 0.8735, 0.3562, 0.9897], ["O", 0.6773, 0.7765, 0.7222], ["La", 0.8425, 0.0128, 0.8112], ["O", 0.5581, 0.7373, 0.956], ["La", 0.9134, 0.6436, 0.8888], ["Be", 0.3407, 0.9582, 0.9413], ["O", 0.106, 0.0205, 0.6785], ["O", 0.3147, 0.6185, 0.8219], ["Be", 0.2984, 0.2006, 0.807], ["O", 0.9801, 0.3464, 0.5481], ["O", 0.8567, 0.5853, 0.7345], ["O", 0.1927, 0.2466, 0.8372], ["O", 0.2713, 0.1028, 0.7718], ["O", 0.5593, 0.2407, 0.5917], ["O", 0.1416, 0.8959, 0.7948], ["Be", 0.7475, 0.1239, 0.7241], ["Be", 0.6636, 0.5092, 0.8961], ["O", 0.113, 0.62, 0.4568], ["O", 0.7196, 0.6858, 0.476], ["O", 0.6281, 0.1221, 0.4648], ["Be", 0.5554, 0.6743, 0.9069], ["O", 0.413, 0.9404, 0.7031], ["O", 0.0775, 0.2602, 0.6191], ["La", 0.8084, 0.4034, 0.7892], ["La", 0.5918, 0.0691, 0.552], ["La", 0.292, 0.9976, 0.6323], ["O", 0.871, 0.8545, 0.4558], ["O", 0.8071, 0.2078, 0.761], ["O", 0.6418, 0.1402, 0.9821]]}, "structure_after_r2scan": {"lattice_angstrom": [[10.99, 0.0, 0.0], [0.0, 10.99, 0.0], [0.0, 0.0, 31.123]], "sites_fractional": [["Si", 0.9687, 0.9668, 0.4426], ["Si", 0.2695, 0.2636, 0.4377], ["Si", 0.0083, 0.5216, 0.438], ["Si", 0.224, 0.7149, 0.4416], ["Si", 0.5135, 0.0283, 0.444], ["Si", 0.7313, 0.2226, 0.446], ["Si", 0.4682, 0.4729, 0.4433], ["Si", 0.7659, 0.7626, 0.4333], ["Ge", 0.1156, 0.3685, 0.399], ["Si", 0.3803, 0.1281, 0.3958], ["Ge", 0.1213, 0.8684, 0.3996], ["Si", 0.3705, 0.6174, 0.3978], ["Ge", 0.6224, 0.3693, 0.4027], ["Si", 0.8705, 0.1188, 0.4007], ["Ge", 0.6132, 0.8772, 0.3987], ["Si", 0.8779, 0.6277, 0.3918], ["Si", 0.9931, 0.2432, 0.3542], ["Ge", 0.25, 0.9981, 0.3541], ["Si", 0.0022, 0.7513, 0.3506], ["Ge", 0.245, 0.4952, 0.3525], ["Si", 0.5031, 0.2518, 0.3525], ["Ge", 0.7478, 0.9997, 0.353], ["Si", 0.4935, 0.746, 0.3538], ["Ge", 0.7461, 0.4953, 0.3536], ["Si", 0.1236, 0.1264, 0.309], ["Si", 0.3764, 0.3736, 0.309], ["Si", 0.1236, 0.6264, 0.309], ["Si", 0.3764, 0.8736, 0.309], ["Si", 0.6236, 0.1264, 0.309], ["Si", 0.8764, 0.3736, 0.309], ["Si", 0.6236, 0.6264, 0.309], ["Si", 0.8764, 0.8736, 0.309], ["Si", 0.9986, 0.0014, 0.2658], ["Si", 0.2514, 0.2486, 0.2658], ["Si", 0.9986, 0.5014, 0.2658], ["Si", 0.2514, 0.7486, 0.2658], ["Si", 0.4986, 0.0014, 0.2658], ["Si", 0.7514, 0.2486, 0.2658], ["Si", 0.4986, 0.5014, 0.2658], ["Si", 0.7514, 0.7486, 0.2658], ["Ge", 0.1236, 0.3736, 0.2217], ["Si", 0.3764, 0.1264, 0.2217], ["Ge", 0.1236, 0.8736, 0.2217], ["Si", 0.3764, 0.6264, 0.2217], ["Ge", 0.6236, 0.3736, 0.2217], ["Si", 0.8764, 0.1264, 0.2217], ["Ge", 0.6236, 0.8736, 0.2217], ["Si", 0.8764, 0.6264, 0.2217], ["Si", 0.9986, 0.2486, 0.1766], ["Ge", 0.2514, 0.0014, 0.1766], ["Si", 0.9986, 0.7486, 0.1766], ["Ge", 0.2514, 0.5014, 0.1766], ["Si", 0.4986, 0.2486, 0.1766], ["Ge", 0.7514, 0.0014, 0.1766], ["Si", 0.4986, 0.7486, 0.1766], ["Ge", 0.7514, 0.5014, 0.1766], ["Si", 0.1236, 0.1264, 0.1324], ["Si", 0.3764, 0.3736, 0.1324], ["Si", 0.1236, 0.6264, 0.1324], ["Si", 0.3764, 0.8736, 0.1324], ["Si", 0.6236, 0.1264, 0.1324], ["Si", 0.8764, 0.3736, 0.1324], ["Si", 0.6236, 0.6264, 0.1324], ["Si", 0.8764, 0.8736, 0.1324], ["Si", 0.998, 0.9996, 0.0908], ["Si", 0.2525, 0.2512, 0.0887], ["Si", 0.9996, 0.4983, 0.0882], ["Si", 0.2505, 0.7494, 0.0898], ["Si", 0.503, 0.0016, 0.0903], ["Si", 0.7471, 0.2558, 0.0903], ["Si", 0.5, 0.503, 0.0885], ["Si", 0.7528, 0.7481, 0.0863], ["Ge", 0.1236, 0.3699, 0.0425], ["Si", 0.3935, 0.1393, 0.0472], ["Ge", 0.1141, 0.8686, 0.0465], ["Si", 0.3849, 0.6364, 0.0455], ["Ge", 0.6232, 0.3789, 0.0428], ["Si", 0.8792, 0.1334, 0.0508], ["Ge", 0.6247, 0.8791, 0.0433], ["Si", 0.8817, 0.6227, 0.0415], ["Si", 0.9753, 0.2582, 0.0013], ["Ge", 0.2616, 0.0006, 0.0149], ["Si", 0.0287, 0.7205, 0.9984], ["Ge", 0.2476, 0.5188, 0.0039], ["Si", 0.529, 0.2368, 0.9966], ["Ge", 0.745, 0.0316, 0.0043], ["Si", 0.4774, 0.7824, 0.9991], ["Ge", 0.7687, 0.4811, 0.9944], ["O", 0.8555, 0.8662, 0.8762], ["O", 0.3004, 0.4121, 0.7638], ["La", 0.0925, 0.6993, 0.6124], ["O", 0.8343, 0.38, 0.6206], ["O", 0.264, 0.5614, 0.6378], ["O", 0.6592, 0.7807, 0.6231], ["Be", 0.7717, 0.5103, 0.6144], ["Be", 0.3484, 0.7953, 0.7032], ["Be", 0.8901, 0.6109, 0.6917], ["O", 0.6675, 0.6627, 0.8833], ["O", 0.8144, 0.1406, 0.6811], ["O", 0.4543, 0.776, 0.7933], ["O", 0.4427, 0.7051, 0.6776], ["Be", 0.9431, 0.3276, 0.5966], ["La", 0.8188, 0.2646, 0.9016], ["O", 0.4519, 0.7742, 0.881], ["La", 0.5101, 0.7325, 0.5019], ["Be", 0.1324, 0.0305, 0.791], ["O", 0.9722, 0.1114, 0.8736], ["Be", 0.0858, 0.7648, 0.8131], ["O", 0.6932, 0.1125, 0.8753], ["O", 0.013, 0.1094, 0.7922], ["Be", 0.1526, 0.2743, 0.6525], ["O", 0.593, 0.5162, 0.773], ["O", 0.6677, 0.3972, 0.8645], ["Be", 0.4822, 0.8419, 0.8368], ["O", 0.7469, 0.4974, 0.9382], ["O", 0.3629, 0.8779, 0.9891], ["La", 0.0738, 0.8354, 0.7231], ["O", 0.2292, 0.1326, 0.5605], ["La", 0.5953, 0.9291, 0.6741], ["O", 0.9325, 0.3188, 0.8419], ["O", 0.2982, 0.4694, 0.9527], ["O", 0.8148, 0.991, 0.9557], ["La", 0.0215, 0.9644, 0.9197], ["O", 0.0564, 0.6644, 0.7762], ["Be", 0.4214, 0.4206, 0.9269], ["O", 0.4502, 0.9783, 0.488], ["Be", 0.8912, 0.3607, 0.5059], ["O", 0.9712, 0.7687, 0.9542], ["La", 0.1737, 0.3071, 0.9148], ["O", 0.1559, 0.3164, 0.6974], ["Be", 0.9097, 0.6576, 0.773], ["O", 0.8436, 0.8533, 0.6783], ["Be", 0.0235, 0.1983, 0.8358], ["O", 0.4626, 0.9251, 0.6014], ["La", 0.9208, 0.0167, 0.6318], ["O", 0.0551, 0.5706, 0.5575], ["O", 0.8634, 0.8056, 0.7681], ["La", 0.3695, 0.2612, 0.7183], ["Be", 0.5452, 0.8058, 0.5897], ["O", 0.276, 0.2437, 0.6321], ["O", 0.2025, 0.3551, 0.5546], ["O", 0.8127, 0.6139, 0.6501], ["O", 0.0235, 0.0017, 0.4886], ["O", 0.2407, 0.7902, 0.6609], ["La", 0.4054, 0.4197, 0.6057], ["O", 0.397, 0.9669, 0.8411], ["La", 0.4569, 0.0003, 0.7726], ["Be", 0.8017, 0.7567, 0.639], ["Be", 0.0803, 0.4348, 0.5497], ["O", 0.4432, 0.9969, 0.9205], ["Be", 0.3342, 0.7058, 0.786], ["O", 0.4771, 0.3862, 0.6771], ["O", 0.5005, 0.6727, 0.5738], ["O", 0.9989, 0.4018, 0.7584], ["Be", 0.7801, 0.8531, 0.7283], ["O", 0.6153, 0.4991, 0.6222], ["La", 0.2478, 0.6638, 0.8971], ["La", 0.6069, 0.5845, 0.6958], ["La", 0.6729, 0.71, 0.7981], ["O", 0.8702, 0.8122, 0.5935], ["Be", 0.3288, 0.6775, 0.652], ["Be", 0.7322, 0.8715, 0.5867], ["La", 0.2107, 0.965, 0.5144], ["O", 0.0251, 0.6495, 0.6843], ["O", 0.4186, 0.2207, 0.8073], ["O", 0.2255, 0.0533, 0.9625], ["Be", 0.3761, 0.9053, 0.8858], ["O", 0.7938, 0.2732, 0.4889], ["O", 0.3642, 0.3692, 0.4532], ["La", 0.0885, 0.4746, 0.8197], ["O", 0.4812, 0.3003, 0.9533], ["Be", 0.2219, 0.2378, 0.527], ["La", 0.661, 0.2704, 0.6481], ["La", 0.4406, 0.4491, 0.8206], ["La", 0.6643, 0.9003, 0.9076], ["Be", 0.1862, 0.2415, 0.5904], ["O", 0.151, 0.8911, 0.5822], ["O", 0.8656, 0.5946, 0.819], ["O", 0.6405, 0.8549, 0.5474], ["O", 0.2244, 0.1946, 0.4809], ["La", 0.984, 0.2124, 0.7272], ["O", 0.6214, 0.8974, 0.8313], ["La", 0.4891, 0.1678, 0.8791], ["O", 0.931, 0.4775, 0.4795], ["O", 0.4981, 0.5327, 0.9083], ["O", 0.0774, 0.7216, 0.86], ["O", 0.2847, 0.7689, 0.4851], ["La", 0.8739, 0.6722, 0.5273], ["O", 0.5049, 0.5295, 0.4885], ["O", 0.1434, 0.6348, 0.9832], ["Be", 0.6197, 0.6065, 0.5888], ["O", 0.3652, 0.3489, 0.8857], ["O", 0.7242, 0.9859, 0.7425], ["La", 0.1697, 0.524, 0.7187], ["O", 0.2481, 0.8769, 0.9091], ["O", 0.7473, 0.5813, 0.5681], ["O", 0.0869, 0.4836, 0.8955], ["O", 0.7203, 0.0157, 0.6032], ["O", 0.5735, 0.1449, 0.7077], ["O", 0.0159, 0.1957, 0.9568], ["O", 0.2754, 0.7264, 0.7408], ["O", 0.8714, 0.3537, 0.9847], ["O", 0.6519, 0.7755, 0.7238], ["La", 0.8239, 0.0078, 0.8146], ["O", 0.5443, 0.7387, 0.956], ["La", 0.891, 0.652, 0.8911], ["Be", 0.3204, 0.9572, 0.9431], ["O", 0.0851, 0.018, 0.6793], ["O", 0.2923, 0.6121, 0.8227], ["Be", 0.2738, 0.1982, 0.8085], ["O", 0.9638, 0.3495, 0.5478], ["O", 0.8309, 0.5845, 0.7354], ["O", 0.1695, 0.2456, 0.8392], ["O", 0.2459, 0.1, 0.7734], ["O", 0.5313, 0.2365, 0.5922], ["O", 0.1153, 0.8932, 0.7958], ["Be", 0.7206, 0.1229, 0.7262], ["Be", 0.643, 0.5093, 0.8975], ["O", 0.1128, 0.6197, 0.455], ["O", 0.7129, 0.6916, 0.4747], ["O", 0.6236, 0.1219, 0.462], ["Be", 0.534, 0.6735, 0.9074], ["O", 0.39, 0.9367, 0.704], ["O", 0.0533, 0.2519, 0.6176], ["La", 0.7829, 0.4036, 0.7911], ["La", 0.5703, 0.066, 0.5528], ["La", 0.2716, 0.9924, 0.6327], ["O", 0.8673, 0.8588, 0.4538], ["O", 0.7785, 0.2119, 0.7616], ["O", 0.6352, 0.1407, 0.9816]]}, "definitions": "The barrier for holes is the channel's valence edge less the insulator's, and that for electrons is the insulator's conduction edge less the channel's. By our own rule, the glass's valence edge passes over one filled level for every 20 anions, which in oxides usually puts it 0.2 to 0.7 eV under the highest, and with nitrogen can put it further. Its conduction edge passes over up to as many empty levels that are spread over fewer than ten atoms.", "run_times": ["r²SCAN and HSE06 on the channel's crystal in our DFT code (8 atoms): 120 s on 16 vCPUs (Intel Xeon).", "melt, quench and vibrations of the glass with PET-MAD, 6 runs (108 atoms): 2,300 to 4,019 s each on 4 vCPUs (AMD EPYC).", "r²SCAN relaxation of the glass in our DFT code, 6 runs (108 atoms): 173 to 615 s each on 16 vCPUs (AMD EPYC, Intel Xeon).", "levels of the glass in our DFT code, once with HSE06 and twice with dielectric-dependent PBE0, 6 runs (108 atoms): 226 to 389 s each on 16 vCPUs (AMD EPYC, Intel Xeon).", "melt and quench of the insulator on the channel with PET-MAD, 10 runs (230 atoms): 471 to 2,095 s each on 16 vCPUs (AMD EPYC, Intel Xeon).", "r²SCAN relaxation of the stack in our DFT code, 10 runs (230 atoms): 203 to 580 s each on 16 vCPUs (Intel Xeon)."]}